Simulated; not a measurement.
{"material": "SrTiO₃/YScO₃ on YScO₃(001)", "family": "junctions of perovskite oxides", "design": {"substrate": "YScO3", "face": "001", "first": "SrTiO3", "second": "YScO3"}, "junction": "SrTiO₃/YScO₃ on YScO₃(001)", "structure": "perovskite", "substrate": "YScO₃", "face": "(001)", "method": {"program": "dft", "version": "0.2.0 for most permittivities and relaxations of superlattices", "settings": "PAW at 520 eV. Each layer is relaxed in r²SCAN as a strained bulk crystal. Its band edges are those of a dielectric-dependent hybrid, which is PBE0 with its share of exact exchange set once to the inverse of the layer's electronic permittivity in r²SCAN. r²SCAN adds the shifts from a finer k-mesh and from spin–orbit coupling. The potentials at the atoms of an r²SCAN superlattice line up the two layers, whose middles are held while the interfaces relax, and the barriers are the mean of its two interfaces'."}, "check_against_measurements": {"summary": "The barrier for holes was compared with five measured junctions (Schafranek et al., 2011; Treske et al., 2015; Baniecki et al., 2017; Kim et al., 2019; Hoffmann et al., 2026), which are too few for a verdict. Two of the five are photoemission values that their authors think 0.3 and 0.4 eV too small, and two more junctions were left out since laboratories disagree. Its mean error was 0.58 eV in a value, more than the measured values' mean size of 0.34 eV, and 0.43 eV in a change between two junctions, which beats predicting no change (0.73 eV) only through one of the five. Two barriers calculated as 1.1 eV were measured as 0.16 and 0.30 eV, and one calculated as −0.54 eV as 0.15 eV. HSE06, which hadn't been chosen beforehand, did better on the same five, with 0.37 eV in a value and 0.16 eV in a change. The barrier for electrons did worse than predicting no change, with a mean error of 1.2 eV on six junctions, whose values were derived from valence offsets and gaps, or from tunnelling fits that their authors call underestimates (Kim et al., 2017 and 2019; Cho et al., 2021). Alloys and the gaps are unchecked.", "properties": {"barrier for holes": {"bar": "missed, with too few cases, an error in a change of 0.43 eV, against a bar of 0.35 and 0.73 for predicting no change, and an error in a value of 0.58 eV, against a bar of 0.17", "least_change_taken_as_resolved": "0.75 eV"}}, "failed": {"barrier for electrons": "an error in a change of 0.83 eV, against a bar of 0.13 and 0.27 for predicting no change"}}, "warnings": "An alloy is one small ordered cell, the interfaces are undoped, and the atoms don't vibrate. Whether a layer could be grown, or would relax its strain, separate or take another structure, is untested. Each bulk layer keeps a centre of inversion, so a ferroelectric is calculated unpolarised. The superlattice's free planes can polarise. In five junctions with a titanate, barring their moves in the plane changed the r²SCAN line-up by up to 0.05 eV. Relaxed in the DFT code's r²SCAN, eleven alloys' lattice constants lay from 0.1% below to 0.8% above the interpolated ones, so an alloy's strains can be out by that much. Two B cations in equal amounts are in rock-salt order, whose gap may be far from a random alloy's. The layers share an AO plane at one interface and a BO₂ plane at the other, and the barriers are the mean of the two. Those planes leave no charge even where the cations' valences differ, so any electron gas is left out.", "definitions": "The barrier for electrons is the second layer's conduction edge less the first's, and that for holes is the first's valence edge less the second's. Of the four methods, the last is the result, and the only one that the check against measurements speaks of. The substrate only sets the lattice in the plane. Strain is positive under tension, against a lattice that in an alloy is interpolated linearly between calculated ones.", "barriers_from_the_first_layer_into_the_second_eV": {"r²SCAN": {"electrons": 2.643, "holes": -0.01}, "HSE06": {"electrons": 2.808, "holes": 0.0}, "dielectric-dependent hybrid": {"electrons": 2.983, "holes": 0.3}, "that hybrid with spin–orbit coupling": {"electrons": 2.988, "holes": 0.301}}, "calculated_alignment": "straddling (type I)", "layers": [{"material": "SrTiO₃", "is_an_ordered_model_of_an_alloy": false, "strains_along_the_cell_vectors_in_the_plane_percent": [0.91, 0.91], "principal_strains_in_the_plane_percent": [0.91, 0.91], "strain_along_the_growth_percent": -0.62, "mean_bonds_A": {"Ti–O": 1.964}, "mean_B_O_B_angles_degrees": {"in the plane": 174.6, "across the plane": 172.1}, "electronic_permittivity_r2scan": 5.67, "share_of_exact_exchange": 0.177, "orbitals_of_the_edges_r2scan": {"valence": {"O 2p": 0.995, "Ti 3d": 0.005}, "conduction": {"O 2p": 0.006, "Ti 3d": 0.993}}, "gap_eV": {"r²SCAN": 2.286, "HSE06": 3.363, "dielectric-dependent hybrid": 3.439, "that hybrid with spin–orbit coupling": 3.429}, "structure_before_relaxing_A": {"symbols": ["O", "O", "O", "O", "O", "O", "O", "O", "O", "O", "O", "O", "Ti", "Ti", "Ti", "Ti", "Sr", "Sr", "Sr", "Sr"], "cell": [[5.574, 0.0, 0.0], [0.0, 5.574, 0.0], [0.0, 0.0, 7.769879]], "positions": [[1.25415, 1.53285, -0.19425], [4.04115, 1.25415, 0.19425], [1.53285, 4.31985, -0.19425], [4.31985, 4.04115, 0.19425], [0.278696, 0.0, 1.94247], [2.508304, 2.787, 1.94247], [1.25415, 1.53285, 4.079189], [4.04115, 1.25415, 3.69069], [1.53285, 4.31985, 4.079189], [4.31985, 4.04115, 3.69069], [-0.278696, 0.0, 5.827409], [3.065696, 2.787, 5.827409], [0.0, 0.0, 0.0], [2.787, 2.787, 0.0], [0.0, 0.0, 3.88494], [2.787, 2.787, 3.88494], [2.787, 0.0, 1.94247], [0.0, 2.787, 1.94247], [2.787, 0.0, 5.827409], [0.0, 2.787, 5.827409]]}, "structure_after_relaxing_A": {"symbols": ["O", "O", "O", "O", "O", "O", "O", "O", "O", "O", "O", "O", "Ti", "Ti", "Ti", "Ti", "Sr", "Sr", "Sr", "Sr"], "cell": [[5.574, 0.0, 0.0], [0.0, 5.574, 0.0], [0.0, 0.0, 7.763376]], "positions": [[1.391552, 1.395497, 7.669767], [4.178552, 1.391503, 0.093609], [1.395448, 4.182497, 7.669767], [4.182448, 4.178503, 0.093609], [0.134309, 0.000153, 1.940844], [2.652691, 2.787153, 1.940844], [1.391552, 1.395497, 3.975297], [4.178552, 1.391503, 3.788079], [1.395448, 4.182497, 3.975297], [4.182448, 4.178503, 3.788079], [5.439691, -0.000153, 5.822532], [2.921309, 2.786847, 5.822532], [0.0, 0.0, -0.0], [2.787, 2.787, -0.0], [0.0, 0.0, 3.881688], [2.787, 2.787, 3.881688], [2.786179, -0.000749, 1.940844], [0.000821, 2.786251, 1.940844], [2.787821, 0.000749, 5.822532], [-0.000821, 2.787749, 5.822532]]}}, {"material": "YScO₃", "is_an_ordered_model_of_an_alloy": false, "strains_along_the_cell_vectors_in_the_plane_percent": [0.0, 0.0], "principal_strains_in_the_plane_percent": [0.0, 0.0], "strain_along_the_growth_percent": 0.3, "mean_bonds_A": {"Sc–O": 2.1}, "mean_B_O_B_angles_degrees": {"in the plane": 141.5, "across the plane": 136.8}, "electronic_permittivity_r2scan": 4.35, "share_of_exact_exchange": 0.23, "orbitals_of_the_edges_r2scan": {"valence": {"O 2p": 0.987, "Y 4d": 0.008}, "conduction": {"O 2p": 0.058, "Sc 3d": 0.831, "Y 4d": 0.11}}, "gap_eV": {"r²SCAN": 4.918, "HSE06": 6.171, "dielectric-dependent hybrid": 6.722, "that hybrid with spin–orbit coupling": 6.718}, "structure_before_relaxing_A": {"symbols": ["O", "O", "O", "O", "O", "O", "O", "O", "O", "O", "O", "O", "Sc", "Sc", "Sc", "Sc", "Y", "Y", "Y", "Y"], "cell": [[5.574, 0.0, 0.0], [0.0, 5.574, 0.0], [0.0, 0.0, 7.883]], "positions": [[1.25415, 1.53285, -0.197071], [4.04115, 1.25415, 0.197071], [1.53285, 4.31985, -0.197071], [4.31985, 4.04115, 0.197071], [0.278706, 0.0, 1.97075], [2.508294, 2.787, 1.97075], [1.25415, 1.53285, 4.138571], [4.04115, 1.25415, 3.744429], [1.53285, 4.31985, 4.138571], [4.31985, 4.04115, 3.744429], [-0.278706, 0.0, 5.91225], [3.065706, 2.787, 5.91225], [0.0, 0.0, 0.0], [2.787, 2.787, 0.0], [0.0, 0.0, 3.9415], [2.787, 2.787, 3.9415], [2.787, 0.0, 1.97075], [0.0, 2.787, 1.97075], [2.787, 0.0, 5.91225], [0.0, 2.787, 5.91225]]}, "structure_after_relaxing_A": {"symbols": ["O", "O", "O", "O", "O", "O", "O", "O", "O", "O", "O", "O", "Sc", "Sc", "Sc", "Sc", "Y", "Y", "Y", "Y"], "cell": [[5.574, 0.0, 0.0], [0.0, 5.574, 0.0], [0.0, 0.0, 7.906434]], "positions": [[1.086881, 1.703846, 7.373355], [3.873881, 1.083154, 0.53308], [1.700119, 4.490846, 7.373355], [4.487119, 3.870154, 0.53308], [0.717522, 0.310074, 1.976609], [2.069478, 3.097074, 1.976609], [1.086881, 1.703846, 4.486297], [3.873881, 1.083154, 3.420137], [1.700119, 4.490846, 4.486297], [4.487119, 3.870154, 3.420137], [4.856478, -0.310074, 5.929826], [3.504522, 2.476926, 5.929826], [0.0, 0.0, 0.0], [2.787, 2.787, 0.0], [-0.0, 0.0, 3.953217], [2.787, 2.787, 3.953217], [2.878202, -0.311174, 1.976609], [-0.091202, 2.475826, 1.976609], [2.695798, 0.311174, 5.929826], [0.091202, 3.098174, 5.929826]]}}], "superlattice": {"thicknesses_A": {"SrTiO₃": 21.3, "YScO₃": 25.7}, "atoms_held": [1, 3, 6, 8, 11, 14, 17, 20, 23, 26, 29, 31, 34, 36, 39, 42, 45, 48, 51, 53, 56, 59, 63, 66, 70, 73, 76, 79, 82, 85, 89, 92, 95, 98, 102, 105, 108, 111, 115, 118], "structure_before_relaxing_A": {"symbols": ["O", "O", "O", "O", "O", "O", "O", "O", "O", "O", "O", "O", "O", "O", "O", "O", "O", "O", "O", "O", "O", "O", "O", "O", "O", "O", "O", "O", "O", "O", "O", "O", "O", "Ti", "Ti", "Ti", "Ti", "Ti", "Ti", "Ti", "Ti", "Ti", "Ti", "Ti", "Sr", "Sr", "Sr", "Sr", "Sr", "Sr", "Sr", "Sr", "Sr", "Sr", "Sr", "O", "O", "O", "O", "O", "O", "O", "O", "O", "O", "O", "O", "O", "O", "O", "O", "O", "O", "O", "O", "O", "O", "O", "O", "O", "O", "O", "O", "O", "O", "O", "O", "O", "O", "O", "O", "O", "O", "O", "Sc", "Sc", "Sc", "Sc", "Sc", "Sc", "Sc", "Sc", "Sc", "Sc", "Sc", "Sc", "Sc", "Y", "Y", "Y", "Y", "Y", "Y", "Y", "Y", "Y", "Y", "Y", "Y", "Y"], "cell": [[5.574, 0.0, 0.0], [0.0, 5.574, 0.0], [0.0, 0.0, 47.045194]], "positions": [[1.391552, 1.395497, 46.951586], [1.391552, 1.395497, 7.669767], [1.391552, 1.395497, 15.433143], [4.178552, 1.391503, 7.856985], [4.178552, 1.391503, 15.620361], [1.395448, 4.182497, 46.951586], [1.395448, 4.182497, 7.669767], [1.395448, 4.182497, 15.433143], [4.182448, 4.178503, 7.856985], [4.182448, 4.178503, 15.620361], [0.134309, 0.000153, 1.940844], [0.134309, 0.000153, 9.70422], [0.134309, 0.000153, 17.467596], [2.652691, 2.787153, 1.940844], [2.652691, 2.787153, 9.70422], [2.652691, 2.787153, 17.467596], [1.391552, 1.395497, 3.975297], [1.391552, 1.395497, 11.738673], [1.391552, 1.395497, 19.502049], [4.178552, 1.391503, 3.788079], [4.178552, 1.391503, 11.551455], [4.178552, 1.391503, 19.314831], [1.395448, 4.182497, 3.975297], [1.395448, 4.182497, 11.738673], [1.395448, 4.182497, 19.502049], [4.182448, 4.178503, 3.788079], [4.182448, 4.178503, 11.551455], [4.182448, 4.178503, 19.314831], [5.439691, 5.573847, 5.822532], [5.439691, 5.573847, 13.585908], [2.921309, 2.786847, 5.822532], [2.921309, 2.786847, 13.585908], [2.921309, 2.786847, 21.349284], [-0.0, -0.0, -0.0], [-0.0, -0.0, 7.763376], [-0.0, -0.0, 15.526752], [2.787, 2.787, 7.763376], [2.787, 2.787, 15.526752], [-0.0, -0.0, 3.881688], [-0.0, -0.0, 11.645064], [-0.0, -0.0, 19.40844], [2.787, 2.787, 3.881688], [2.787, 2.787, 11.645064], [2.787, 2.787, 19.40844], [2.786179, 5.573251, 1.940844], [2.786179, 5.573251, 9.70422], [2.786179, 5.573251, 17.467596], [0.000821, 2.786251, 1.940844], [0.000821, 2.786251, 9.70422], [0.000821, 2.786251, 17.467596], [2.787821, 0.000749, 5.822532], [2.787821, 0.000749, 13.585908], [5.573179, 2.787749, 5.822532], [5.573179, 2.787749, 13.585908], [5.573179, 2.787749, 21.349284], [1.086881, 1.703846, 22.792813], [1.086881, 1.703846, 30.699247], [1.086881, 1.703846, 38.605681], [3.873881, 1.083154, 23.858972], [3.873881, 1.083154, 31.765406], [3.873881, 1.083154, 39.67184], [3.873881, 1.083154, 0.53308], [1.700119, 4.490846, 22.792813], [1.700119, 4.490846, 30.699247], [1.700119, 4.490846, 38.605681], [4.487119, 3.870154, 23.858972], [4.487119, 3.870154, 31.765406], [4.487119, 3.870154, 39.67184], [4.487119, 3.870154, 0.53308], [0.717522, 0.310074, 25.302501], [0.717522, 0.310074, 33.208935], [0.717522, 0.310074, 41.115369], [2.069478, 3.097074, 25.302501], [2.069478, 3.097074, 33.208935], [2.069478, 3.097074, 41.115369], [1.086881, 1.703846, 27.812189], [1.086881, 1.703846, 35.718623], [1.086881, 1.703846, 43.625057], [3.873881, 1.083154, 26.746029], [3.873881, 1.083154, 34.652463], [3.873881, 1.083154, 42.558897], [1.700119, 4.490846, 27.812189], [1.700119, 4.490846, 35.718623], [1.700119, 4.490846, 43.625057], [4.487119, 3.870154, 26.746029], [4.487119, 3.870154, 34.652463], [4.487119, 3.870154, 42.558897], [4.856478, 5.263926, 21.349284], [4.856478, 5.263926, 29.255718], [4.856478, 5.263926, 37.162152], [4.856478, 5.263926, 45.068586], [3.504522, 2.476926, 29.255718], [3.504522, 2.476926, 37.162152], [3.504522, 2.476926, 45.068586], [-0.0, -0.0, 23.325892], [-0.0, -0.0, 31.232326], [-0.0, -0.0, 39.13876], [2.787, 2.787, 23.325892], [2.787, 2.787, 31.232326], [2.787, 2.787, 39.13876], [2.787, 2.787, -0.0], [-0.0, -0.0, 27.279109], [-0.0, -0.0, 35.185543], [-0.0, -0.0, 43.091977], [2.787, 2.787, 27.279109], [2.787, 2.787, 35.185543], [2.787, 2.787, 43.091977], [2.878202, 5.262826, 25.302501], [2.878202, 5.262826, 33.208935], [2.878202, 5.262826, 41.115369], [5.482798, 2.475826, 25.302501], [5.482798, 2.475826, 33.208935], [5.482798, 2.475826, 41.115369], [2.695798, 0.311174, 21.349284], [2.695798, 0.311174, 29.255718], [2.695798, 0.311174, 37.162152], [2.695798, 0.311174, 45.068586], [0.091202, 3.098174, 29.255718], [0.091202, 3.098174, 37.162152], [0.091202, 3.098174, 45.068586]]}, "structure_after_relaxing_A": {"symbols": ["O", "O", "O", "O", "O", "O", "O", "O", "O", "O", "O", "O", "O", "O", "O", "O", "O", "O", "O", "O", "O", "O", "O", "O", "O", "O", "O", "O", "O", "O", "O", "O", "O", "Ti", "Ti", "Ti", "Ti", "Ti", "Ti", "Ti", "Ti", "Ti", "Ti", "Ti", "Sr", "Sr", "Sr", "Sr", "Sr", "Sr", "Sr", "Sr", "Sr", "Sr", "Sr", "O", "O", "O", "O", "O", "O", "O", "O", "O", "O", "O", "O", "O", "O", "O", "O", "O", "O", "O", "O", "O", "O", "O", "O", "O", "O", "O", "O", "O", "O", "O", "O", "O", "O", "O", "O", "O", "O", "O", "Sc", "Sc", "Sc", "Sc", "Sc", "Sc", "Sc", "Sc", "Sc", "Sc", "Sc", "Sc", "Sc", "Y", "Y", "Y", "Y", "Y", "Y", "Y", "Y", "Y", "Y", "Y", "Y", "Y"], "cell": [[5.574, 0.0, 0.0], [0.0, 5.574, 0.0], [0.0, 0.0, 47.045194]], "positions": [[1.098502, 1.560757, 46.577298], [1.391552, 1.395497, 7.669767], [1.407045, 1.370334, 15.413463], [4.178552, 1.391503, 7.856985], [4.191524, 1.399346, 15.649182], [1.601668, 4.443228, 46.561288], [1.395448, 4.182497, 7.669767], [1.373401, 4.154072, 15.39632], [4.182448, 4.178503, 7.856985], [4.160659, 4.185141, 15.636765], [0.239798, 0.034362, 1.901599], [0.134309, 0.000153, 9.70422], [0.222657, -0.021875, 17.467523], [2.555083, 2.824264, 1.982059], [2.652691, 2.787153, 9.70422], [2.553578, 2.812171, 17.477607], [1.399099, 1.391874, 4.024496], [1.391552, 1.395497, 11.738673], [1.283035, 1.4678, 19.655012], [4.166225, 1.381992, 3.765959], [4.178552, 1.391503, 11.551455], [4.068851, 1.251335, 19.14682], [1.384963, 4.191203, 4.025535], [1.395448, 4.182497, 11.738673], [1.647871, 4.376922, 19.729192], [4.206919, 4.177502, 3.764841], [4.182448, 4.178503, 11.551455], [4.352446, 4.02453, 19.170476], [5.418241, 5.58172, 5.822625], [5.439691, 5.573847, 13.585908], [2.941615, 2.799208, 5.832215], [2.921309, 2.786847, 13.585908], [3.213842, 2.586028, 21.251229], [-0.117253, 0.006235, -0.0517], [0.0, 0.0, 7.763376], [0.004473, 0.010936, 15.537427], [2.787, 2.787, 7.763376], [2.774752, 2.806053, 15.531239], [0.005359, -0.106442, 3.882955], [0.0, 0.0, 11.645064], [-0.076964, 0.13377, 19.435892], [2.774999, 2.677204, 3.87402], [2.787, 2.787, 11.645064], [2.862791, 2.950415, 19.429246], [2.762441, 5.468832, 2.0306], [2.786179, 5.573251, 9.70422], [2.761186, 5.589146, 17.416554], [0.014038, 2.673957, 2.02134], [0.000821, 2.786251, 9.70422], [0.008305, 2.782226, 17.392864], [2.790582, -0.039015, 5.848168], [2.787821, 0.000749, 13.585908], [5.567447, 2.749413, 5.846318], [5.573179, 2.787749, 13.585908], [5.639406, 3.007891, 21.323436], [1.260034, 1.597752, 22.832455], [1.086881, 1.703846, 30.699247], [1.089572, 1.702557, 38.599174], [3.999368, 1.148005, 23.811613], [3.873881, 1.083154, 31.765406], [3.881872, 1.095092, 39.671754], [3.908448, 0.9993, 0.172218], [1.843385, 4.557378, 22.833855], [1.700119, 4.490846, 30.699247], [1.694107, 4.489126, 38.598082], [4.530868, 3.898645, 23.832298], [4.487119, 3.870154, 31.765406], [4.474783, 3.884841, 39.680356], [4.584144, 3.869065, 0.160928], [0.759539, 0.312686, 25.316783], [0.717522, 0.310074, 33.208935], [0.736165, 0.323224, 41.115008], [2.080187, 3.121843, 25.293554], [2.069478, 3.097074, 33.208935], [2.051033, 3.107589, 41.111086], [1.100441, 1.706318, 27.811913], [1.086881, 1.703846, 35.718623], [1.095666, 1.695489, 43.668825], [3.900806, 1.113617, 26.698449], [3.873881, 1.083154, 34.652463], [3.899047, 1.104535, 42.537933], [1.68323, 4.477736, 27.843065], [1.700119, 4.490846, 35.718623], [1.702274, 4.490265, 43.650692], [4.479585, 3.898544, 26.717746], [4.487119, 3.870154, 34.652463], [4.476187, 3.892031, 42.562742], [5.007284, 5.520111, 21.283689], [4.851901, 5.269263, 29.251919], [4.856478, 5.263926, 37.162152], [4.92555, 5.322268, 45.071089], [3.511288, 2.478915, 29.248303], [3.504522, 2.476926, 37.162152], [3.463773, 2.501219, 45.02075], [0.106526, -0.009003, 23.34899], [0.0, 0.0, 31.232326], [0.005743, 0.004977, 39.137824], [2.788483, 2.803529, 23.350644], [2.787, 2.787, 31.232326], [2.778865, 2.790988, 39.138131], [2.841156, 2.823562, -0.067488], [0.013081, 0.006855, 27.274789], [0.0, 0.0, 35.185543], [0.02577, 0.005491, 43.078963], [2.792976, 2.806099, 27.270947], [2.787, 2.787, 35.185543], [2.764979, 2.786023, 43.078269], [2.93438, 5.293193, 25.226563], [2.878202, 5.262826, 33.208935], [2.899487, 5.26747, 41.117135], [5.483055, 2.480114, 25.300553], [5.482798, 2.475826, 33.208935], [5.459879, 2.482229, 41.118112], [2.706084, 0.343933, 21.315415], [2.692677, 0.314811, 29.257136], [2.695798, 0.311174, 37.162152], [2.680175, 0.312524, 45.114989], [0.102336, 3.104032, 29.254305], [0.091202, 3.098174, 37.162152], [0.067358, 3.098101, 45.121004]]}}, "run_times": ["r²SCAN relaxation of a strained layer in the DFT code, 4 runs (20 atoms): 25 to 40 s each on 16 vCPUs (AMD EPYC, Intel Xeon).", "r²SCAN bands and permittivity of a strained layer in the DFT code, 2 runs (20 atoms): 88 to 109 s each on 16 vCPUs (AMD EPYC, Intel Xeon).", "r²SCAN, HSE06, dielectric-dependent hybrid and spin–orbit levels of a strained layer in the DFT code, 2 runs (20 atoms): 116 to 239 s each on 16 vCPUs (AMD EPYC, Intel Xeon).", "r²SCAN relaxation of the superlattice (120 atoms): 516 s on 16 vCPUs (Intel Xeon)."]}